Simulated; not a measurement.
{"formula": "Li4HfTiO6", "space_group": "C2", "property": "relaxed structure and formation energy", "method": {"name": "r²SCAN", "program": "dft", "known_error": "On oxides and halides in our tests, it missed measured formation enthalpies by 0.07 eV per atom and volumes by 1% on average. Its competing phases and elements may have used any of our builds. Put on one zero, their energies agreed within 0.13 meV per atom in nine of ten, but about one magnetic run in fifty ended in another state."}, "notes": ["A learned potential took the relaxation's first steps, and DFT finished it. No distortion of lower symmetry was looked for, except any that an order of spins or orbitals brings, so the crystal may be unstable against one.", "The values with spin–orbit coupling rest on a further run, with no atom moved. All the others leave it out.", "The hull is built from a list of measured and predicted phases of these elements, in the same method. Most of those were relaxed by a learned potential and then loosely by DFT, which in a few left the potential's cell as it was.", "In our tests the cohesive energies of 22 transition metals missed by 0.4 eV per atom on average, and a compound carries its elements' errors in proportion.", "A label such as Li1 counts that element's sites, in the structure's order.", "The formation energy is relative to bcc Li, hcp Hf, ω-Ti (lower in r²SCAN than its usual form) and O₂ molecules.", "Our list of phases has no other structure of this formula, so none was compared.", "In a wide-gap oxide of Ti, V, Nb, Ta, Mo or W, the gap in r²SCAN is typically 0 to 15% below the measured edge of absorption, by our tests."], "structure": {"cell": {"a": 5.21, "b": 9.036, "c": 5.128, "beta": 109.54}, "sites": [["Li", "2a", 0, 0, 0], ["Li", "2a", 0, 0.3146, 0], ["Li", "2a", 0, 0.6297, 0], ["Li", "2b", 0, 0.1504, 0.5], ["Hf", "2b", 0, 0.8169, 0.5], ["Ti", "2b", 0, 0.4819, 0.5], ["O", "4c", 0.2225, 0.645, 0.7353], ["O", "4c", 0.2371, 0.4781, 0.271], ["O", "4c", 0.2409, 0.3333, 0.7295]], "relaxed_in": "r²SCAN", "before_relaxation": {"source": "a calculated one from the Open Quantum Materials Database", "space_group": "C2", "cell": {"a": 5.204, "b": 8.99, "c": 5.135, "beta": 109.85}, "sites": [["Li", "2a", 0, 0, 0], ["Li", "2a", 0, 0.3142, 0], ["Li", "2a", 0, 0.6377, 0], ["Li", "2b", 0, 0.1516, 0.5], ["Hf", "2b", 0, 0.8181, 0.5], ["Ti", "2b", 0, 0.4831, 0.5], ["O", "4c", 0.2268, 0.6466, 0.7371], ["O", "4c", 0.2377, 0.4796, 0.2697], ["O", "4c", 0.2443, 0.3316, 0.7332]]}}, "values": {"formation_energy_eV_per_atom": -2.918, "energy_above_hull_meV_per_atom": 21, "cohesive_energy_eV_per_atom": 5.78, "band_gap_eV": 3.85, "gap_is_direct": false, "least_direct_gap_eV": 3.92, "density_g_per_cm3": 5.11, "volume_Å3_per_atom": 9.48, "magnetic_order": "none", "formation_energy_with_spin_orbit_eV_per_atom": -2.917, "band_gap_with_spin_orbit_eV": 3.84, "least_direct_gap_with_spin_orbit_eV": 3.92, "dimensions_of_bonding": 3, "is_polar": true, "nearest_neighbours_Å": {"Ti–O": 1.94, "Li–O": 2.05, "Hf–O": 2.07}, "neighbours": {"Li1, Li2 and Li4": "6 O at 2.08 to 2.26 Å [LiO₆ octahedron, angles 81 to 102°]", "Li3": "6 O (2 at 2.05, 2 at 2.06 and 2 at 2.42 Å) [LiO₆ octahedron, uneven bonds, angles 81 to 98°]", "Hf": "6 O at 2.07 Å [HfO₆ octahedron, angles 81 to 94°]", "Ti": "6 O (2 at 1.94, 2 at 1.97 and 2 at 2.01 Å) [TiO₆ octahedron, angles 86 to 93°]", "O1, O2 and O3": "1 Ti at 1.94 to 2.01 Å, 4 Li at 2.05 to 2.42 Å and 1 Hf at 2.07 Å"}, "shortest_distances_of_other_pairs_Å": {"Li–Li": 2.84, "Li–Ti": 2.89, "Li–Hf": 2.98, "Hf–Ti": 3.0}, "lowest_mixture_of_other_formulas": [{"formula": "Li2HfO3", "space_group": "C2/c", "share_of_atoms": 0.5, "formation_energy_eV_per_atom": -3.007, "structure_is_from": "the Materials Project"}, {"formula": "Li2TiO3", "space_group": "C2/c", "share_of_atoms": 0.5, "formation_energy_eV_per_atom": -2.871, "structure_is_from": "the Materials Project"}], "energy_above_that_mixture_meV_per_atom": 21}, "notes_on_the_results": {"notes": ["Through their 6 O, Li1 to Li3 each share edges with 8 Li, 2 Hf and 2 Ti, and corners with 2 Li (Li–O–Li 172 to 174°), 2 Hf and 2 Ti. Through its 6 O, Li4 shares edges with 6 Li, 3 Hf and 3 Ti, and corners with 6 Li (Li–O–Li 172 to 174°). Through its 6 O, Hf shares edges with 9 Li and 3 Ti, and corners with 6 Li. Through its 6 O, Ti shares edges with 9 Li and 3 Hf, and corners with 6 Li.", "No moments survive from a start with parallel spins.", "The band gap is indirect, from a point near k = (0.24, 0.19, −0.07) to the zone-boundary point k = (0, 1, 0). The least direct gap lies at the zone-boundary point k = (0, 1, 0). Here k is in the reciprocal axes of the conventional cell."]}, "run_times": {"relaxation_and_ground_state": ["The learned potential PET-MAD, first guess at the structure, which DFT may not use (12 atoms): 14 s on 4 vCPUs (AMD EPYC).", "r²SCAN single point, 3 runs (12 atoms): from 10 s (60 k-points) to 39 s (336 k-points) on 4 vCPUs (Intel Xeon), summing to 64 s.", "r²SCAN relaxation (12 atoms, 100 k-points, 5 steps): 19 s on 4 vCPUs (Intel Xeon).", "r²SCAN single point with band energies (12 atoms, 100 k-points, bands at 151 k-points): 6 s on 16 vCPUs (AMD EPYC).", "r²SCAN single point with band energies, 2 runs (12 atoms, 100 k-points): 13 s (bands at 17 k-points) and 14 s (bands at 32 k-points) on 4 vCPUs (Intel Xeon).", "r²SCAN+SOC single point with band energies (12 atoms, 60 k-points, bands at 11 k-points): 13 s on 16 vCPUs (Intel Xeon).", "Together these used 13 vCPU-minutes."]}}